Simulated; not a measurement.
{"material": "K in Ti", "family": "solutes and basal stacking faults in ruthenium and titanium", "design": {"metal": "Ti", "solute": "K"}, "subject": "A solute's effect on the basal stacking fault I₂ of an hcp metal", "method": "The DFT code: r²SCAN with PAW at 420 eV and Gaussian smearing of 0.2 eV, extrapolated to none. Periodic stacks of six basal layers of four atoms, with and without the intrinsic fault I₂, have their atoms relaxed in a fixed cell, on a mesh of 17×17×6 k-points in Ru and 15×15×6 in Ti. A solute's volume comes from the stress in a crystal of 96 atoms, which the learned potential PET-OMat (for Ru) or PET-MAD (for Ti) relaxes first. V, Cr, Mn, Fe and Co are given a starting spin. If that potential finds that a rattle lowers any stack with the solute, all four start from its rattled minima, on a coarser mesh.", "check_against_measurements": {"summary": "No measured slope was found for any hcp metal, so the checks are on others. Five solutes' slopes in Cu and Ag were off by 60% of their size, and the ratio between two pure fcc metals' faults by about 30%. A sixth slope, of Mg in Al (Kritzinger 1967), whose measured change is within its own error, was missed by 36 mJ/m² for each at.%. The one hcp metal with a measured fault, Co, came out with the wrong sign (−75 mJ/m², against 27, Korner 1983), and so isn't offered.", "properties": {"slope of the stacking-fault energy": {"bar": "unchecked", "least_change_taken_as_resolved": "20 mJ/m² per at.%"}}}, "limits": "All is at 0 K. The solute takes the place of a metal atom and lies at random, so it doesn't gather at the fault, and whether it would dissolve or precipitate isn't tested. Each solute has six images of itself two bond lengths away in its layer, with their spins parallel, and the slope is that between 0 and 4.2 at.%. A solute with spin starts from one state in each cell, and no lower one is sought.", "values": [{"property": "volume that one dissolved atom adds", "value": 12.694, "unit": "Å³"}, {"property": "stacking-fault energy of the pure metal", "value": 349.498, "unit": "mJ/m²"}, {"property": "slope of the stacking-fault energy", "value": -5.789, "unit": "mJ/m² per at.%"}], "report": "Ti is hcp here, with a = 2.935 Å, c = 4.637 Å and a bulk modulus of 118 GPa.\nIn the grain, K (in place of one Ti, 12 neighbours at 3.01–3.05 Å and the next at 4.10) changes the volume by +12.69 Å³, or +73% of one Ti atom's. The learned potential PET-MAD relaxed that cell, and r²SCAN relaxed it further.\nAt 0 K, the intrinsic stacking fault of pure Ti costs 349.5 mJ/m². With K as a quarter of the first, second or third layer from the fault, it costs 289.8, 321.2 or 365.1. Their mean, 325.4, stands for a random solution of 4.2 at.%, at that solution's own volume, so each at.% changes the fault's energy by -5.79 mJ/m².", "cells": [{"cell": "clean grain", "k_mesh": [5, 5, 4], "energy_eV": -240419.26746947475, "stress_GPa": [[-0.0823, -0.0, 0.0], [-0.0, -0.0823, 0.0], [0.0, 0.0, -0.0944]], "total_site_moment_bohr_magnetons": 0.0, "start_made_by": "the ideal lattice", "start_angstrom": {"symbols": ["Ti", "Ti", "Ti", "Ti", "Ti", "Ti", "Ti", "Ti", "Ti", "Ti", "Ti", "Ti", "Ti", "Ti", "Ti", "Ti", "Ti", "Ti", "Ti", "Ti", "Ti", "Ti", "Ti", "Ti", "Ti", "Ti", "Ti", "Ti", "Ti", "Ti", "Ti", "Ti", "Ti", "Ti", "Ti", "Ti", "Ti", "Ti", "Ti", "Ti", "Ti", "Ti", "Ti", "Ti", "Ti", "Ti", "Ti", "Ti", "Ti", "Ti", "Ti", "Ti", "Ti", "Ti", "Ti", "Ti", "Ti", "Ti", "Ti", "Ti", "Ti", "Ti", "Ti", "Ti", "Ti", "Ti", "Ti", "Ti", "Ti", "Ti", "Ti", "Ti", "Ti", "Ti", "Ti", "Ti", "Ti", "Ti", "Ti", "Ti", "Ti", "Ti", "Ti", "Ti", "Ti", "Ti", "Ti", "Ti", "Ti", "Ti", "Ti", "Ti", "Ti", "Ti", "Ti", "Ti"], "cell": [[11.7404, 0.0, 0.0], [-5.8702, 10.167485, 0.0], [0.0, 0.0, 13.9107]], "positions": [[0.0, 0.0, 0.0], [0.0, 1.694581, 2.31845], [0.0, 0.0, 4.6369], [0.0, 1.694581, 6.95535], [0.0, 0.0, 9.2738], [0.0, 1.694581, 11.59225], [-1.46755, 2.541871, 0.0], [-1.46755, 4.236452, 2.31845], [-1.46755, 2.541871, 4.6369], [-1.46755, 4.236452, 6.95535], [-1.46755, 2.541871, 9.2738], [-1.46755, 4.236452, 11.59225], [-2.9351, 5.083742, 0.0], [-2.9351, 6.778323, 2.31845], [-2.9351, 5.083742, 4.6369], [-2.9351, 6.778323, 6.95535], [-2.9351, 5.083742, 9.2738], [-2.9351, 6.778323, 11.59225], [-4.40265, 7.625613, 0.0], [-4.40265, 9.320194, 2.31845], [-4.40265, 7.625613, 4.6369], [-4.40265, 9.320194, 6.95535], [-4.40265, 7.625613, 9.2738], [-4.40265, 9.320194, 11.59225], [2.9351, 0.0, 0.0], [2.9351, 1.694581, 2.31845], [2.9351, 0.0, 4.6369], [2.9351, 1.694581, 6.95535], [2.9351, 0.0, 9.2738], [2.9351, 1.694581, 11.59225], [1.46755, 2.541871, 0.0], [1.46755, 4.236452, 2.31845], [1.46755, 2.541871, 4.6369], [1.46755, 4.236452, 6.95535], [1.46755, 2.541871, 9.2738], [1.46755, 4.236452, 11.59225], [0.0, 5.083742, 0.0], [0.0, 6.778323, 2.31845], [0.0, 5.083742, 4.6369], [0.0, 6.778323, 6.95535], [0.0, 5.083742, 9.2738], [0.0, 6.778323, 11.59225], [-1.46755, 7.625613, 0.0], [-1.46755, 9.320194, 2.31845], [-1.46755, 7.625613, 4.6369], [-1.46755, 9.320194, 6.95535], [-1.46755, 7.625613, 9.2738], [-1.46755, 9.320194, 11.59225], [5.8702, 0.0, 0.0], [5.8702, 1.694581, 2.31845], [5.8702, 0.0, 4.6369], [5.8702, 1.694581, 6.95535], [5.8702, 0.0, 9.2738], [5.8702, 1.694581, 11.59225], [4.40265, 2.541871, 0.0], [4.40265, 4.236452, 2.31845], [4.40265, 2.541871, 4.6369], [4.40265, 4.236452, 6.95535], [4.40265, 2.541871, 9.2738], [4.40265, 4.236452, 11.59225], [2.9351, 5.083742, 0.0], [2.9351, 6.778323, 2.31845], [2.9351, 5.083742, 4.6369], [2.9351, 6.778323, 6.95535], [2.9351, 5.083742, 9.2738], [2.9351, 6.778323, 11.59225], [1.46755, 7.625613, 0.0], [1.46755, 9.320194, 2.31845], [1.46755, 7.625613, 4.6369], [1.46755, 9.320194, 6.95535], [1.46755, 7.625613, 9.2738], [1.46755, 9.320194, 11.59225], [8.8053, 0.0, 0.0], [8.8053, 1.694581, 2.31845], [8.8053, 0.0, 4.6369], [8.8053, 1.694581, 6.95535], [8.8053, 0.0, 9.2738], [8.8053, 1.694581, 11.59225], [7.33775, 2.541871, 0.0], [7.33775, 4.236452, 2.31845], [7.33775, 2.541871, 4.6369], [7.33775, 4.236452, 6.95535], [7.33775, 2.541871, 9.2738], [7.33775, 4.236452, 11.59225], [5.8702, 5.083742, 0.0], [5.8702, 6.778323, 2.31845], [5.8702, 5.083742, 4.6369], [5.8702, 6.778323, 6.95535], [5.8702, 5.083742, 9.2738], [5.8702, 6.778323, 11.59225], [4.40265, 7.625613, 0.0], [4.40265, 9.320194, 2.31845], [4.40265, 7.625613, 4.6369], [4.40265, 9.320194, 6.95535], [4.40265, 7.625613, 9.2738], [4.40265, 9.320194, 11.59225]]}, "relaxed_by_dft_angstrom": {"symbols": ["Ti", "Ti", "Ti", "Ti", "Ti", "Ti", "Ti", "Ti", "Ti", "Ti", "Ti", "Ti", "Ti", "Ti", "Ti", "Ti", "Ti", "Ti", "Ti", "Ti", "Ti", "Ti", "Ti", "Ti", "Ti", "Ti", "Ti", "Ti", "Ti", "Ti", "Ti", "Ti", "Ti", "Ti", "Ti", "Ti", "Ti", "Ti", "Ti", "Ti", "Ti", "Ti", "Ti", "Ti", "Ti", "Ti", "Ti", "Ti", "Ti", "Ti", "Ti", "Ti", "Ti", "Ti", "Ti", "Ti", "Ti", "Ti", "Ti", "Ti", "Ti", "Ti", "Ti", "Ti", "Ti", "Ti", "Ti", "Ti", "Ti", "Ti", "Ti", "Ti", "Ti", "Ti", "Ti", "Ti", "Ti", "Ti", "Ti", "Ti", "Ti", "Ti", "Ti", "Ti", "Ti", "Ti", "Ti", "Ti", "Ti", "Ti", "Ti", "Ti", "Ti", "Ti", "Ti", "Ti"], "cell": [[11.7404, 0.0, 0.0], [-5.8702, 10.167485, 0.0], [0.0, 0.0, 13.9107]], "positions": [[-0.0, -0.0, -0.0], [0.0, 1.694581, 2.31845], [-0.0, -0.0, 4.6369], [0.0, 1.694581, 6.95535], [-0.0, -0.0, 9.2738], [0.0, 1.694581, 11.59225], [-1.46755, 2.541871, -0.0], [-1.46755, 4.236452, 2.31845], [-1.46755, 2.541871, 4.6369], [-1.46755, 4.236452, 6.95535], [-1.46755, 2.541871, 9.2738], [-1.46755, 4.236452, 11.59225], [-2.9351, 5.083742, -0.0], [-2.9351, 6.778323, 2.31845], [-2.9351, 5.083742, 4.6369], [-2.9351, 6.778323, 6.95535], [-2.9351, 5.083742, 9.2738], [-2.9351, 6.778323, 11.59225], [-4.40265, 7.625613, -0.0], [-4.40265, 9.320194, 2.31845], [-4.40265, 7.625613, 4.6369], [-4.40265, 9.320194, 6.95535], [-4.40265, 7.625613, 9.2738], [-4.40265, 9.320194, 11.59225], [2.9351, -0.0, -0.0], [2.9351, 1.694581, 2.31845], [2.9351, -0.0, 4.6369], [2.9351, 1.694581, 6.95535], [2.9351, -0.0, 9.2738], [2.9351, 1.694581, 11.59225], [1.46755, 2.541871, -0.0], [1.46755, 4.236452, 2.31845], [1.46755, 2.541871, 4.6369], [1.46755, 4.236452, 6.95535], [1.46755, 2.541871, 9.2738], [1.46755, 4.236452, 11.59225], [-0.0, 5.083742, -0.0], [-0.0, 6.778323, 2.31845], [-0.0, 5.083742, 4.6369], [-0.0, 6.778323, 6.95535], [-0.0, 5.083742, 9.2738], [-0.0, 6.778323, 11.59225], [-1.46755, 7.625613, -0.0], [-1.46755, 9.320194, 2.31845], [-1.46755, 7.625613, 4.6369], [-1.46755, 9.320194, 6.95535], [-1.46755, 7.625613, 9.2738], [-1.46755, 9.320194, 11.59225], [5.8702, -0.0, -0.0], [5.8702, 1.694581, 2.31845], [5.8702, -0.0, 4.6369], [5.8702, 1.694581, 6.95535], [5.8702, -0.0, 9.2738], [5.8702, 1.694581, 11.59225], [4.40265, 2.541871, -0.0], [4.40265, 4.236452, 2.31845], [4.40265, 2.541871, 4.6369], [4.40265, 4.236452, 6.95535], [4.40265, 2.541871, 9.2738], [4.40265, 4.236452, 11.59225], [2.9351, 5.083742, -0.0], [2.9351, 6.778323, 2.31845], [2.9351, 5.083742, 4.6369], [2.9351, 6.778323, 6.95535], [2.9351, 5.083742, 9.2738], [2.9351, 6.778323, 11.59225], [1.46755, 7.625613, -0.0], [1.46755, 9.320194, 2.31845], [1.46755, 7.625613, 4.6369], [1.46755, 9.320194, 6.95535], [1.46755, 7.625613, 9.2738], [1.46755, 9.320194, 11.59225], [8.8053, -0.0, -0.0], [8.8053, 1.694581, 2.31845], [8.8053, -0.0, 4.6369], [8.8053, 1.694581, 6.95535], [8.8053, -0.0, 9.2738], [8.8053, 1.694581, 11.59225], [7.33775, 2.541871, -0.0], [7.33775, 4.236452, 2.31845], [7.33775, 2.541871, 4.6369], [7.33775, 4.236452, 6.95535], [7.33775, 2.541871, 9.2738], [7.33775, 4.236452, 11.59225], [5.8702, 5.083742, -0.0], [5.8702, 6.778323, 2.31845], [5.8702, 5.083742, 4.6369], [5.8702, 6.778323, 6.95535], [5.8702, 5.083742, 9.2738], [5.8702, 6.778323, 11.59225], [4.40265, 7.625613, -0.0], [4.40265, 9.320194, 2.31845], [4.40265, 7.625613, 4.6369], [4.40265, 9.320194, 6.95535], [4.40265, 7.625613, 9.2738], [4.40265, 9.320194, 11.59225]]}}, {"cell": "grain with one K", "site": "in place of one Ti, 12 neighbours at 3.01–3.05 Å and the next at 4.10", "energy_from_the_grain_eV": 0.0, "k_mesh": [5, 5, 4], "energy_eV": -239452.65869236438, "stress_GPa": [[-0.9621, -0.0, -0.0], [-0.0, -0.9621, -0.0], [-0.0, -0.0, -1.0295]], "total_site_moment_bohr_magnetons": 0.0, "start_made_by": "relaxation in the learned potential PET-MAD", "start_angstrom": {"symbols": ["K", "Ti", "Ti", "Ti", "Ti", "Ti", "Ti", "Ti", "Ti", "Ti", "Ti", "Ti", "Ti", "Ti", "Ti", "Ti", "Ti", "Ti", "Ti", "Ti", "Ti", "Ti", "Ti", "Ti", "Ti", "Ti", "Ti", "Ti", "Ti", "Ti", "Ti", "Ti", "Ti", "Ti", "Ti", "Ti", "Ti", "Ti", "Ti", "Ti", "Ti", "Ti", "Ti", "Ti", "Ti", "Ti", "Ti", "Ti", "Ti", "Ti", "Ti", "Ti", "Ti", "Ti", "Ti", "Ti", "Ti", "Ti", "Ti", "Ti", "Ti", "Ti", "Ti", "Ti", "Ti", "Ti", "Ti", "Ti", "Ti", "Ti", "Ti", "Ti", "Ti", "Ti", "Ti", "Ti", "Ti", "Ti", "Ti", "Ti", "Ti", "Ti", "Ti", "Ti", "Ti", "Ti", "Ti", "Ti", "Ti", "Ti", "Ti", "Ti", "Ti", "Ti", "Ti", "Ti"], "cell": [[11.7404, 0.0, 0.0], [-5.8702, 10.167485, 0.0], [0.0, 0.0, 13.9107]], "positions": [[0.000944, 0.003896, 0.004883], [0.000944, 1.801261, 2.424215], [0.000944, 0.003896, 4.595692], [0.000944, 1.675539, 6.960233], [0.000944, 0.003896, 9.324774], [0.000944, 1.801261, 11.496251], [-1.553146, 2.643647, 0.004883], [-1.483512, 4.243138, 2.337201], [-1.4716, 2.551479, 4.667421], [-1.455299, 4.247405, 6.960233], [-1.4716, 2.551479, 9.253045], [-1.483512, 4.243138, 11.583265], [-2.908405, 5.102506, 0.004883], [-2.940192, 6.766183, 2.337201], [-2.940471, 5.083992, 4.651737], [-2.922391, 6.788483, 6.960233], [-2.940471, 5.083992, 9.268729], [-2.940192, 6.766183, 11.583265], [-4.360209, 7.505623, 0.004883], [-4.312692, 9.272698, 2.424215], [-4.399256, 7.622329, 4.667421], [-4.421571, 9.33556, 6.960233], [-4.399256, 7.622329, 9.253045], [-4.312692, 9.272698, 11.496251], [3.064081, 0.029902, 0.004883], [2.903532, 1.679706, 2.335109], [2.943488, 0.005365, 4.667421], [2.95609, 1.71005, 6.960233], [2.943488, 0.005365, 9.253045], [2.903532, 1.679706, 11.585357], [1.555034, 2.643647, 0.004883], [1.4854, 4.243138, 2.337201], [1.473488, 2.551479, 4.667421], [1.457187, 4.247405, 6.960233], [1.473488, 2.551479, 9.253045], [1.4854, 4.243138, 11.583265], [0.000944, 5.069995, 0.004883], [0.000944, 6.782219, 2.315798], [0.000944, 5.090208, 4.637476], [0.000944, 6.782219, 6.960233], [0.000944, 5.090208, 9.28299], [0.000944, 6.782219, 11.604668], [-1.481885, 7.638331, 0.004883], [-1.455736, 9.337336, 2.337201], [-1.464381, 7.628225, 4.637476], [-1.466148, 9.31077, 6.960233], [-1.464381, 7.628225, 9.28299], [-1.455736, 9.337336, 11.583265], [5.871144, -0.025839, 0.004883], [5.871144, 1.692128, 2.309794], [5.871144, 0.011188, 4.651737], [5.871144, 1.699875, 6.960233], [5.871144, 0.011188, 9.268729], [5.871144, 1.692128, 11.610672], [4.400214, 2.543816, 0.004883], [4.398096, 4.243522, 2.309794], [4.408333, 2.548503, 4.633328], [4.404805, 4.239649, 6.960233], [4.408333, 2.548503, 9.287138], [4.398096, 4.243522, 11.610672], [2.910293, 5.102506, 0.004883], [2.94208, 6.766183, 2.337201], [2.94236, 5.083992, 4.651737], [2.924279, 6.788483, 6.960233], [2.94236, 5.083992, 9.268729], [2.94208, 6.766183, 11.583265], [1.483774, 7.638331, 0.004883], [1.457625, 9.337336, 2.337201], [1.466269, 7.628225, 4.637476], [1.468036, 9.31077, 6.960233], [1.466269, 7.628225, 9.28299], [1.457625, 9.337336, 11.583265], [8.678207, 0.029902, 0.004883], [8.838756, 1.679706, 2.335109], [8.798801, 0.005365, 4.667421], [8.786199, 1.71005, 6.960233], [8.798801, 0.005365, 9.253045], [8.838756, 1.679706, 11.585357], [7.342074, 2.543816, 0.004883], [7.344192, 4.243522, 2.309794], [7.333956, 2.548503, 4.633328], [7.337483, 4.239649, 6.960233], [7.333956, 2.548503, 9.287138], [7.344192, 4.243522, 11.610672], [5.871144, 5.091541, 0.004883], [5.871144, 6.819761, 2.335109], [5.871144, 5.082167, 4.633328], [5.871144, 6.759073, 6.960233], [5.871144, 5.082167, 9.287138], [5.871144, 6.819761, 11.585357], [4.362097, 7.505623, 0.004883], [4.31458, 9.272698, 2.424215], [4.401145, 7.622329, 4.667421], [4.423459, 9.33556, 6.960233], [4.401145, 7.622329, 9.253045], [4.31458, 9.272698, 11.496251]]}, "relaxed_by_dft_angstrom": {"symbols": ["K", "Ti", "Ti", "Ti", "Ti", "Ti", "Ti", "Ti", "Ti", "Ti", "Ti", "Ti", "Ti", "Ti", "Ti", "Ti", "Ti", "Ti", "Ti", "Ti", "Ti", "Ti", "Ti", "Ti", "Ti", "Ti", "Ti", "Ti", "Ti", "Ti", "Ti", "Ti", "Ti", "Ti", "Ti", "Ti", "Ti", "Ti", "Ti", "Ti", "Ti", "Ti", "Ti", "Ti", "Ti", "Ti", "Ti", "Ti", "Ti", "Ti", "Ti", "Ti", "Ti", "Ti", "Ti", "Ti", "Ti", "Ti", "Ti", "Ti", "Ti", "Ti", "Ti", "Ti", "Ti", "Ti", "Ti", "Ti", "Ti", "Ti", "Ti", "Ti", "Ti", "Ti", "Ti", "Ti", "Ti", "Ti", "Ti", "Ti", "Ti", "Ti", "Ti", "Ti", "Ti", "Ti", "Ti", "Ti", "Ti", "Ti", "Ti", "Ti", "Ti", "Ti", "Ti", "Ti"], "cell": [[11.7404, 0.0, 0.0], [-5.8702, 10.167485, 0.0], [0.0, 0.0, 13.9107]], "positions": [[0.000944, 0.003896, 0.004883], [0.000944, 1.818833, 2.402259], [0.000944, 0.003896, 4.548404], [0.000944, 1.646907, 6.960233], [0.000944, 0.003896, 9.372062], [0.000944, 1.818833, 11.518207], [-1.540159, 2.637249, 0.004883], [-1.486952, 4.241314, 2.350195], [-1.466897, 2.549087, 4.67709], [-1.448307, 4.248403, 6.960233], [-1.466897, 2.549087, 9.243376], [-1.486952, 4.241314, 11.570271], [-2.912425, 5.100185, 0.004883], [-2.943492, 6.764116, 2.350195], [-2.942977, 5.082545, 4.664953], [-2.91803, 6.794039, 6.960233], [-2.942977, 5.082545, 9.255513], [-2.943492, 6.764116, 11.570271], [-4.359257, 7.52007, 0.004883], [-4.297474, 9.263912, 2.402259], [-4.398977, 7.627597, 4.67709], [-4.446367, 9.349875, 6.960233], [-4.398977, 7.627597, 9.243376], [-4.297474, 9.263912, 11.518207], [3.052046, 0.021854, 0.004883], [2.911894, 1.684534, 2.358327], [2.939065, 0.002488, 4.67709], [2.970398, 1.718311, 6.960233], [2.939065, 0.002488, 9.243376], [2.911894, 1.684534, 11.562139], [1.542047, 2.637249, 0.004883], [1.48884, 4.241314, 2.350195], [1.468786, 2.549087, 4.67709], [1.450195, 4.248403, 6.960233], [1.468786, 2.549087, 9.243376], [1.48884, 4.241314, 11.570271], [0.000944, 5.074584, 0.004883], [0.000944, 6.782219, 2.310576], [0.000944, 5.098466, 4.632163], [0.000944, 6.782219, 6.960233], [0.000944, 5.098466, 9.288303], [0.000944, 6.782219, 11.60989], [-1.477911, 7.636037, 0.004883], [-1.455597, 9.341228, 2.350195], [-1.457229, 7.624096, 4.632163], [-1.468779, 9.304216, 6.960233], [-1.457229, 7.624096, 9.288303], [-1.455597, 9.341228, 11.570271], [5.871144, -0.021197, 0.004883], [5.871144, 1.70005, 2.312881], [5.871144, 0.014082, 4.664953], [5.871144, 1.705305, 6.960233], [5.871144, 0.014082, 9.255513], [5.871144, 1.70005, 11.607585], [4.3998, 2.543576, 0.004883], [4.404957, 4.239561, 2.312881], [4.407052, 2.547764, 4.63126], [4.409508, 4.236934, 6.960233], [4.407052, 2.547764, 9.289206], [4.404957, 4.239561, 11.607585], [2.914313, 5.100185, 0.004883], [2.945381, 6.764116, 2.350195], [2.944866, 5.082545, 4.664953], [2.919919, 6.794039, 6.960233], [2.944866, 5.082545, 9.255513], [2.945381, 6.764116, 11.570271], [1.479799, 7.636037, 0.004883], [1.457485, 9.341228, 2.350195], [1.459117, 7.624096, 4.632163], [1.470668, 9.304216, 6.960233], [1.459117, 7.624096, 9.288303], [1.457485, 9.341228, 11.570271], [8.690242, 0.021854, 0.004883], [8.830394, 1.684534, 2.358327], [8.803224, 0.002488, 4.67709], [8.771891, 1.718311, 6.960233], [8.803224, 0.002488, 9.243376], [8.830394, 1.684534, 11.562139], [7.342488, 2.543576, 0.004883], [7.337331, 4.239561, 2.312881], [7.335236, 2.547764, 4.63126], [7.33278, 4.236934, 6.960233], [7.335236, 2.547764, 9.289206], [7.337331, 4.239561, 11.607585], [5.871144, 5.09202, 0.004883], [5.871144, 6.810106, 2.358327], [5.871144, 5.083645, 4.63126], [5.871144, 6.742551, 6.960233], [5.871144, 5.083645, 9.289206], [5.871144, 6.810106, 11.562139], [4.361145, 7.52007, 0.004883], [4.299362, 9.263912, 2.402259], [4.400865, 7.627597, 4.67709], [4.448255, 9.349875, 6.960233], [4.400865, 7.627597, 9.243376], [4.299362, 9.263912, 11.518207]]}}, {"cell": "close-packed stack, pure, with no fault", "k_mesh": [15, 15, 6], "energy_eV": -60104.81700104462, "stress_GPa": [[-0.0911, -0.0, 0.0], [-0.0, -0.0911, 0.0], [0.0, 0.0, -0.0926]], "total_site_moment_bohr_magnetons": 0.0, "start_made_by": "the ideal lattice", "start_angstrom": {"symbols": ["Ti", "Ti", "Ti", "Ti", "Ti", "Ti", "Ti", "Ti", "Ti", "Ti", "Ti", "Ti", "Ti", "Ti", "Ti", "Ti", "Ti", "Ti", "Ti", "Ti", "Ti", "Ti", "Ti", "Ti"], "cell": [[5.87, 0.0, 0.0], [2.935, 5.083569, 0.0], [0.0, 0.0, 13.911]], "positions": [[0.0, 0.0, 0.0], [7.3375, 4.236308, 2.3185], [1.4675, 2.541785, 0.0], [5.87, 1.694523, 2.3185], [2.935, 0.0, 0.0], [4.4025, 4.236308, 2.3185], [4.4025, 2.541785, 0.0], [2.935, 1.694523, 2.3185], [0.0, 0.0, 4.637], [7.3375, 4.236308, 6.9555], [1.4675, 2.541785, 4.637], [5.87, 1.694523, 6.9555], [2.935, 0.0, 4.637], [4.4025, 4.236308, 6.9555], [4.4025, 2.541785, 4.637], [2.935, 1.694523, 6.9555], [0.0, 0.0, 9.274], [7.3375, 4.236308, 11.5925], [1.4675, 2.541785, 9.274], [5.87, 1.694523, 11.5925], [2.935, 0.0, 9.274], [4.4025, 4.236308, 11.5925], [4.4025, 2.541785, 9.274], [2.935, 1.694523, 11.5925]]}, "relaxed_by_dft_angstrom": {"symbols": ["Ti", "Ti", "Ti", "Ti", "Ti", "Ti", "Ti", "Ti", "Ti", "Ti", "Ti", "Ti", "Ti", "Ti", "Ti", "Ti", "Ti", "Ti", "Ti", "Ti", "Ti", "Ti", "Ti", "Ti"], "cell": [[5.87, 0.0, 0.0], [2.935, 5.083569, 0.0], [0.0, 0.0, 13.911]], "positions": [[-0.0, 0.0, 0.0], [7.3375, 4.236308, 2.3185], [1.4675, 2.541785, 0.0], [5.87, 1.694523, 2.3185], [2.935, 0.0, 0.0], [4.4025, 4.236308, 2.3185], [4.4025, 2.541785, 0.0], [2.935, 1.694523, 2.3185], [-0.0, 0.0, 4.637], [7.3375, 4.236308, 6.9555], [1.4675, 2.541785, 4.637], [5.87, 1.694523, 6.9555], [2.935, 0.0, 4.637], [4.4025, 4.236308, 6.9555], [4.4025, 2.541785, 4.637], [2.935, 1.694523, 6.9555], [-0.0, 0.0, 9.274], [7.3375, 4.236308, 11.5925], [1.4675, 2.541785, 9.274], [5.87, 1.694523, 11.5925], [2.935, 0.0, 9.274], [4.4025, 4.236308, 11.5925], [4.4025, 2.541785, 9.274], [2.935, 1.694523, 11.5925]]}}, {"cell": "close-packed stack, pure, with a fault", "k_mesh": [15, 15, 6], "energy_eV": -60104.166062664975, "stress_GPa": [[0.0061, 0.0, -0.0003], [0.0, 0.0061, 0.0002], [-0.0003, 0.0002, -1.2946]], "total_site_moment_bohr_magnetons": 0.0, "start_made_by": "the ideal lattice", "start_angstrom": {"symbols": ["Ti", "Ti", "Ti", "Ti", "Ti", "Ti", "Ti", "Ti", "Ti", "Ti", "Ti", "Ti", "Ti", "Ti", "Ti", "Ti", "Ti", "Ti", "Ti", "Ti", "Ti", "Ti", "Ti", "Ti"], "cell": [[5.87, 0.0, 0.0], [2.935, 5.083569, 0.0], [-1.4675, 0.847262, 13.911]], "positions": [[0.0, 0.0, 0.0], [7.3375, 4.236308, 2.3185], [1.4675, 2.541785, 0.0], [5.87, 1.694523, 2.3185], [2.935, 0.0, 0.0], [4.4025, 4.236308, 2.3185], [4.4025, 2.541785, 0.0], [2.935, 1.694523, 2.3185], [2.935, 5.083569, 4.637], [1.4675, 4.236308, 6.9555], [1.4675, 2.541785, 4.637], [-0.0, 1.694523, 6.9555], [5.87, 5.083569, 4.637], [4.4025, 4.236308, 6.9555], [4.4025, 2.541785, 4.637], [2.935, 1.694523, 6.9555], [2.935, 5.083569, 9.274], [1.4675, 4.236308, 11.5925], [1.4675, 2.541785, 9.274], [-0.0, 1.694523, 11.5925], [5.87, 5.083569, 9.274], [4.4025, 4.236308, 11.5925], [4.4025, 2.541785, 9.274], [2.935, 1.694523, 11.5925]]}, "relaxed_by_dft_angstrom": {"symbols": ["Ti", "Ti", "Ti", "Ti", "Ti", "Ti", "Ti", "Ti", "Ti", "Ti", "Ti", "Ti", "Ti", "Ti", "Ti", "Ti", "Ti", "Ti", "Ti", "Ti", "Ti", "Ti", "Ti", "Ti"], "cell": [[5.87, 0.0, 0.0], [2.935, 5.083569, 0.0], [-1.4675, 0.847262, 13.911]], "positions": [[0.000113, -6.5e-05, 0.008602], [7.337815, 4.236126, 2.331054], [1.467613, 2.541719, 0.008602], [5.870315, 1.694342, 2.331054], [2.935113, -6.5e-05, 0.008602], [4.402815, 4.236126, 2.331054], [4.402613, 2.541719, 0.008602], [2.935315, 1.694342, 2.331054], [2.935317, 5.083386, 4.650367], [1.467183, 4.236491, 6.942133], [1.467817, 2.541601, 4.650367], [-0.000317, 1.694707, 6.942133], [5.870317, 5.083386, 4.650367], [4.402183, 4.236491, 6.942133], [4.402817, 2.541601, 4.650367], [2.934683, 1.694707, 6.942133], [2.934685, 5.083751, 9.261446], [1.467387, 4.236373, 11.583898], [1.467185, 2.541966, 9.261446], [-0.000113, 1.694589, 11.583898], [5.869685, 5.083751, 9.261446], [4.402387, 4.236373, 11.583898], [4.402185, 2.541966, 9.261446], [2.934887, 1.694589, 11.583898]]}}, {"cell": "close-packed stack, one K, with no fault", "k_mesh": [15, 15, 6], "energy_eV": -59138.099982383304, "stress_GPa": [[0.1111, -0.0, -0.0], [-0.0, 0.1111, -0.0], [-0.0, -0.0, -0.141]], "total_site_moment_bohr_magnetons": 0.0, "start_made_by": "the ideal lattice", "start_angstrom": {"symbols": ["K", "Ti", "Ti", "Ti", "Ti", "Ti", "Ti", "Ti", "Ti", "Ti", "Ti", "Ti", "Ti", "Ti", "Ti", "Ti", "Ti", "Ti", "Ti", "Ti", "Ti", "Ti", "Ti", "Ti"], "cell": [[5.93, 0.0, 0.0], [2.965, 5.135531, 0.0], [0.0, 0.0, 14.052]], "positions": [[0.0, 0.0, 0.0], [7.4125, 4.279609, 2.342], [1.4825, 2.567765, 0.0], [5.93, 1.711844, 2.342], [2.965, 0.0, 0.0], [4.4475, 4.279609, 2.342], [4.4475, 2.567765, 0.0], [2.965, 1.711844, 2.342], [0.0, 0.0, 4.684], [7.4125, 4.279609, 7.026], [1.4825, 2.567765, 4.684], [5.93, 1.711844, 7.026], [2.965, 0.0, 4.684], [4.4475, 4.279609, 7.026], [4.4475, 2.567765, 4.684], [2.965, 1.711844, 7.026], [0.0, 0.0, 9.368], [7.4125, 4.279609, 11.71], [1.4825, 2.567765, 9.368], [5.93, 1.711844, 11.71], [2.965, 0.0, 9.368], [4.4475, 4.279609, 11.71], [4.4475, 2.567765, 9.368], [2.965, 1.711844, 11.71]]}, "relaxed_by_dft_angstrom": {"symbols": ["K", "Ti", "Ti", "Ti", "Ti", "Ti", "Ti", "Ti", "Ti", "Ti", "Ti", "Ti", "Ti", "Ti", "Ti", "Ti", "Ti", "Ti", "Ti", "Ti", "Ti", "Ti", "Ti", "Ti"], "cell": [[5.93, 0.0, 0.0], [2.965, 5.135531, 0.0], [0.0, 0.0, 14.052]], "positions": [[0.0, -0.0, 0.0], [7.352647, 4.245053, 2.476063], [1.518391, 2.547044, 0.0], [5.93, 1.780956, 2.476063], [2.965, 0.041444, 0.0], [4.507353, 4.245053, 2.476063], [4.411609, 2.547044, 0.0], [2.965, 1.711844, 2.39623], [0.0, -0.0, 4.674484], [7.426878, 4.28791, 7.026], [1.488788, 2.564135, 4.727495], [5.93, 1.695241, 7.026], [2.965, 0.007261, 4.727495], [4.433122, 4.28791, 7.026], [4.441212, 2.564135, 4.727495], [2.965, 1.711844, 7.026], [0.0, -0.0, 9.377516], [7.352647, 4.245053, 11.575937], [1.488788, 2.564135, 9.324505], [5.93, 1.780956, 11.575937], [2.965, 0.007261, 9.324505], [4.507353, 4.245053, 11.575937], [4.441212, 2.564135, 9.324505], [2.965, 1.711844, 11.65577]]}}, {"cell": "close-packed stack, one K in layer 1 from a fault", "k_mesh": [15, 15, 6], "energy_eV": -59137.549162487, "stress_GPa": [[-0.0304, 0.0026, 0.0091], [0.0026, -0.0275, -0.0052], [0.0091, -0.0052, -0.7799]], "total_site_moment_bohr_magnetons": 0.0, "start_made_by": "the ideal lattice", "start_angstrom": {"symbols": ["K", "Ti", "Ti", "Ti", "Ti", "Ti", "Ti", "Ti", "Ti", "Ti", "Ti", "Ti", "Ti", "Ti", "Ti", "Ti", "Ti", "Ti", "Ti", "Ti", "Ti", "Ti", "Ti", "Ti"], "cell": [[5.93, 0.0, 0.0], [2.965, 5.135531, 0.0], [-1.4825, 0.855922, 14.052]], "positions": [[0.0, 0.0, 0.0], [7.4125, 4.279609, 2.342], [1.4825, 2.567765, 0.0], [5.93, 1.711844, 2.342], [2.965, 0.0, 0.0], [4.4475, 4.279609, 2.342], [4.4475, 2.567765, 0.0], [2.965, 1.711844, 2.342], [2.965, 5.135531, 4.684], [1.4825, 4.279609, 7.026], [1.4825, 2.567765, 4.684], [0.0, 1.711844, 7.026], [5.93, 5.135531, 4.684], [4.4475, 4.279609, 7.026], [4.4475, 2.567765, 4.684], [2.965, 1.711844, 7.026], [2.965, 5.135531, 9.368], [1.4825, 4.279609, 11.71], [1.4825, 2.567765, 9.368], [0.0, 1.711844, 11.71], [5.93, 5.135531, 9.368], [4.4475, 4.279609, 11.71], [4.4475, 2.567765, 9.368], [2.965, 1.711844, 11.71]]}, "relaxed_by_dft_angstrom": {"symbols": ["K", "Ti", "Ti", "Ti", "Ti", "Ti", "Ti", "Ti", "Ti", "Ti", "Ti", "Ti", "Ti", "Ti", "Ti", "Ti", "Ti", "Ti", "Ti", "Ti", "Ti", "Ti", "Ti", "Ti"], "cell": [[5.93, 0.0, 0.0], [2.965, 5.135531, 0.0], [-1.4825, 0.855922, 14.052]], "positions": [[0.00206, -0.00119, -0.038273], [7.362126, 4.249651, 2.487406], [1.477498, 2.570654, 0.006547], [5.930757, 1.770448, 2.487406], [2.966275, -0.005625, 0.012646], [4.501146, 4.248637, 2.493361], [4.453009, 2.569474, 0.012646], [2.966571, 1.710937, 2.38525], [2.967663, 5.133994, 4.693762], [1.487153, 4.296941, 7.009972], [1.492766, 2.561838, 4.719169], [-0.012683, 1.699148, 7.009972], [5.929123, 5.145283, 4.734869], [4.441944, 4.282817, 7.047401], [4.438616, 2.563649, 4.734869], [2.975603, 1.705722, 7.013253], [2.976095, 5.129125, 9.358846], [1.481549, 4.172024, 11.545023], [1.479087, 2.569736, 9.251647], [0.092696, 1.76646, 11.545023], [5.916433, 5.127377, 9.359889], [4.447292, 4.279729, 11.744513], [4.447778, 2.583592, 9.359889], [2.869445, 1.767012, 11.544915]]}}, {"cell": "close-packed stack, one K in layer 2 from a fault", "k_mesh": [15, 15, 6], "energy_eV": -59137.48940039465, "stress_GPa": [[-0.0244, -0.005, -0.0024], [-0.005, -0.0302, 0.0014], [-0.0024, 0.0014, -0.9661]], "total_site_moment_bohr_magnetons": 0.0, "start_made_by": "the ideal lattice", "start_angstrom": {"symbols": ["Ti", "K", "Ti", "Ti", "Ti", "Ti", "Ti", "Ti", "Ti", "Ti", "Ti", "Ti", "Ti", "Ti", "Ti", "Ti", "Ti", "Ti", "Ti", "Ti", "Ti", "Ti", "Ti", "Ti"], "cell": [[5.93, 0.0, 0.0], [2.965, 5.135531, 0.0], [-1.4825, 0.855922, 14.052]], "positions": [[0.0, 0.0, 0.0], [7.4125, 4.279609, 2.342], [1.4825, 2.567765, 0.0], [5.93, 1.711844, 2.342], [2.965, 0.0, 0.0], [4.4475, 4.279609, 2.342], [4.4475, 2.567765, 0.0], [2.965, 1.711844, 2.342], [2.965, 5.135531, 4.684], [1.4825, 4.279609, 7.026], [1.4825, 2.567765, 4.684], [0.0, 1.711844, 7.026], [5.93, 5.135531, 4.684], [4.4475, 4.279609, 7.026], [4.4475, 2.567765, 4.684], [2.965, 1.711844, 7.026], [2.965, 5.135531, 9.368], [1.4825, 4.279609, 11.71], [1.4825, 2.567765, 9.368], [0.0, 1.711844, 11.71], [5.93, 5.135531, 9.368], [4.4475, 4.279609, 11.71], [4.4475, 2.567765, 9.368], [2.965, 1.711844, 11.71]]}, "relaxed_by_dft_angstrom": {"symbols": ["Ti", "K", "Ti", "Ti", "Ti", "Ti", "Ti", "Ti", "Ti", "Ti", "Ti", "Ti", "Ti", "Ti", "Ti", "Ti", "Ti", "Ti", "Ti", "Ti", "Ti", "Ti", "Ti", "Ti"], "cell": [[5.93, 0.0, 0.0], [2.965, 5.135531, 0.0], [-1.4825, 0.855922, 14.052]], "positions": [[0.100282, 0.058285, -0.137879], [7.412671, 4.27951, 2.3074], [1.482165, 2.451776, -0.137879], [5.905215, 1.726153, 2.346569], [2.865378, 0.057516, -0.138977], [4.447717, 4.25021, 2.35116], [4.448254, 2.56733, 0.029799], [2.990568, 1.726355, 2.35116], [3.020198, 5.169145, 4.820193], [1.478643, 4.281836, 7.010326], [1.480989, 2.503155, 4.820193], [-0.008054, 1.716494, 7.051107], [5.873247, 5.168297, 4.820106], [4.450622, 4.272638, 7.062845], [4.447297, 2.567883, 4.754978], [2.972598, 1.712626, 7.062845], [2.9566, 5.115978, 9.349014], [1.498556, 4.270339, 11.703846], [1.495233, 2.584817, 9.349014], [0.000212, 1.711721, 11.595992], [5.93853, 5.130606, 9.383318], [4.432424, 4.269645, 11.704365], [4.434563, 2.575235, 9.356141], [2.966091, 1.729882, 11.704365]]}}, {"cell": "close-packed stack, one K in layer 3 from a fault", "k_mesh": [15, 15, 6], "energy_eV": -59137.4059992153, "stress_GPa": [[0.2749, -0.0074, -0.0041], [-0.0074, 0.2664, 0.0023], [-0.0041, 0.0023, -1.2396]], "total_site_moment_bohr_magnetons": 0.0, "start_made_by": "the ideal lattice", "start_angstrom": {"symbols": ["Ti", "Ti", "Ti", "Ti", "Ti", "Ti", "Ti", "Ti", "K", "Ti", "Ti", "Ti", "Ti", "Ti", "Ti", "Ti", "Ti", "Ti", "Ti", "Ti", "Ti", "Ti", "Ti", "Ti"], "cell": [[5.93, 0.0, 0.0], [2.965, 5.135531, 0.0], [-1.4825, 0.855922, 14.052]], "positions": [[0.0, 0.0, 0.0], [7.4125, 4.279609, 2.342], [1.4825, 2.567765, 0.0], [5.93, 1.711844, 2.342], [2.965, 0.0, 0.0], [4.4475, 4.279609, 2.342], [4.4475, 2.567765, 0.0], [2.965, 1.711844, 2.342], [2.965, 5.135531, 4.684], [1.4825, 4.279609, 7.026], [1.4825, 2.567765, 4.684], [0.0, 1.711844, 7.026], [5.93, 5.135531, 4.684], [4.4475, 4.279609, 7.026], [4.4475, 2.567765, 4.684], [2.965, 1.711844, 7.026], [2.965, 5.135531, 9.368], [1.4825, 4.279609, 11.71], [1.4825, 2.567765, 9.368], [0.0, 1.711844, 11.71], [5.93, 5.135531, 9.368], [4.4475, 4.279609, 11.71], [4.4475, 2.567765, 9.368], [2.965, 1.711844, 11.71]]}, "relaxed_by_dft_angstrom": {"symbols": ["Ti", "Ti", "Ti", "Ti", "Ti", "Ti", "Ti", "Ti", "K", "Ti", "Ti", "Ti", "Ti", "Ti", "Ti", "Ti", "Ti", "Ti", "Ti", "Ti", "Ti", "Ti", "Ti", "Ti"], "cell": [[5.93, 0.0, 0.0], [2.965, 5.135531, 0.0], [-1.4825, 0.855922, 14.052]], "positions": [[0.003637, -0.0021, 0.03423], [7.340583, 4.235331, 2.228032], [1.48498, 2.566333, -0.041618], [5.932388, 1.796264, 2.228032], [2.962189, -0.001323, -0.034918], [4.52045, 4.237491, 2.234136], [4.44724, 2.570862, -0.034918], [2.964587, 1.712082, 2.301463], [2.960813, 5.137948, 4.662686], [1.425139, 4.244785, 7.141439], [1.517558, 2.547525, 4.713091], [0.001478, 1.778932, 7.141439], [5.928827, 5.175947, 4.713618], [4.505191, 4.246301, 7.136294], [4.411912, 2.548573, 4.713618], [2.964595, 1.712077, 7.067836], [2.964745, 5.135678, 9.335869], [1.498107, 4.292877, 11.69699], [1.493321, 2.561518, 9.404608], [-0.003687, 1.691694, 11.69699], [5.929691, 5.147481, 9.395402], [4.430407, 4.289478, 11.677718], [4.436997, 2.562058, 9.395402], [2.968852, 1.709619, 11.712563]]}}], "run_times": ["r²SCAN lattice constants in the DFT code (2 atoms): 86 s on 16 vCPUs (Intel Xeon).", "r²SCAN equation of state in the DFT code (2 atoms): 23 s on 16 vCPUs (Intel Xeon).", "vibrations with the learned potential PET-MAD (96 atoms): 45 s on 16 vCPUs (AMD EPYC).", "search for sites, and vibrations, with the learned potential PET-MAD (96 atoms): 103 s on 16 vCPUs (AMD EPYC).", "r²SCAN relaxation, 4 runs (24 to 96 atoms): 23 to 280 s each on 16 vCPUs (AMD EPYC).", "r²SCAN relaxation, 4 runs (24 atoms): 325 to 561 s each on 60 vCPUs (AMD EPYC).", "search for states of lower symmetry with the learned potential PET-MAD (24 atoms): 23 s on 16 vCPUs (Intel Xeon)."]}